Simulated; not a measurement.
{"subject": "A step of wet etching: the Si–H bond of Si(SiH₃)(SnH₃)(OH)–H, attacked in water by HF, with 3 further water molecules", "context": "The cluster is a free molecule that stands for one site of SiGeSn, with no lattice to hold it. The etchant is met in dilute HF. Clusters and etchants are crossed systematically, so this needn't be a workable etch, and one step's rate isn't a film's etch rate.", "cluster_smiles": "O[Si:1]([SiH3])([SnH3])[H:2]", "etchant_smiles": "[FH:3]", "numbered_atoms": "1 is the centre, 2 leaves it, and 3 or an atom like it attacks. Protons on N, O, S and halogens are free to move, so the names are of the starting forms.", "total_charge": 0, "method": {"search": "A learned potential (OrbMol-v2), with a correction for the solvent that we fitted to DFT, searched at random for the complexes, intermediates and saddles, with protons passing directly or by way of the other molecules. It kept only paths on which the named etchant breaks the named bond, though a water may bind the centre too, and which leave the cluster's other bonds whole. So an attack by another of the molecules, on another bond or on a capping group may be faster. Most of that search ran on a quicker network that we taught to copy the potential, which then refined the lowest. All structures are closed shells, so no path by way of radicals, or of the solid's own electrons and holes, was searched.", "structures_and_vibrations": "B3LYP-D4 in PySCF, in a C-PCM continuum of water with SMD's radii (but at least 2 Å for metals), then converged the lowest candidates, followed each saddle downhill to both its ends by relaxations in short steps, and gave the vibrations, by differences of its forces. Its basis is def2-SVP on H to F, and def2-TZVP on heavier atoms without the main groups' f functions, with diffuse functions on N, chalcogens and halogens. Every structure, vibration and energy here is from DFT or beyond. ", "energies": "Final energies are single points by PySCF, in the def2-TZVPD basis with density fitting, in SMD's continuum of water at 25 °C, with SMD18's radii for Br and I and at least 2 Å for each metal. Elements past Kr have def2's scalar-relativistic core potentials, and there is no other relativity, no spin–orbit coupling and no counterpoise correction. The second continuum is C-PCM, with 1.2 times the van der Waals radii (1.32 Å for H, and at least 2.4 Å for metals) and no surface tensions. The values in a vacuum are on the same structures. There most ions with two or more negative charges don't bind their last electrons, which only the basis holds in. CCSD(T) is a composite estimate of its basis limit in a vacuum, with ωB97M-V's solvation energy added: Hartree–Fock in quadruple zeta, MP2's correlation extrapolated from triple and quadruple zeta (both by PySCF), and Psi4's DLPNO-CCSD(T) less its local MP2 in triple zeta, with its normal cut-offs, but for a tight one on pairs and looser ones on triples. The bases are jun-cc-pV(n+d)Z for H, B to F and Al to Cl, cc-pwCVnZ for the d block, and aug-cc-pwCVnZ less its highest diffuse shell for the heavier p block, with core potentials from Cu on. The d block's outer cores and the heavier p block's d shells are correlated, and other cores are frozen. On 14 small reactions of ours, the local approximation was 0.014 eV (0.6% of their mean size) from canonical CCSD(T) on average, and at most 0.04 eV (3%), and bound every complex a little too weakly.", "charges_and_bond_orders": "Charges, Wiberg's bond orders (both in intrinsic atomic orbitals) and frontier levels are ωB97M-V's in SMD. Atoms are numbered by their lines in that point's own structure, and angles are in degrees.", "free_energies": "A free energy adds to each method's energy the zero-point and thermal terms of a rigid rotor and harmonic oscillator, with Grimme's free-rotor entropy for soft modes, at 1 mol/L. Each state is the lowest arrangement that was found for it, with no symmetry number or entropy of conformers, so values are for one bond. Changes of conformer and of hydrogen bonds, the moves of protons away from an intermediate's centre or within the reactants' and products' complexes, and a metal's uptake of water are all taken to be fast.", "barriers_and_rates": "The barrier is the largest rise in free energy along the path, from the separate reactants, their complex, or any intermediate that is reached before that rise's top. B3LYP-D4, with estimated thermal terms, judges which minima off the path are so reached. But where such a minimum seemed deep enough to raise the barrier, and its way in lay within about 30 kJ/mol of that top, ωB97M-V at 25 °C settles it for all methods. Every method's barrier is along the path that is lowest by ωB97M-V, which needn't be its own lowest. Rates are Eyring's, with no tunnelling or recrossing. The continuum is that of pure water at 25 °C at every temperature, which is a rough stand-in for a hot or concentrated bath, and its own entropy is counted in the energy. Bringing molecules together costs a gas's entropy here, so a barrier from the separate reactants probably grows too fast with temperature, by roughly 15 kJ/mol in 100 K, and these rates give no reliable activation energy."}, "known_errors": "These calculations missed their check against measurements, in every method. On 31 measured rates of molecules in water, ωB97M-V's barriers are 13 kJ/mol (17%) off on average, which is over a hundredfold in rate. It orders 49 of 53 clearly different pairs of molecules' rates rightly, but its differences are about as far off as the measured ones are large. Against 19 etch rates of Si, Ge and their compounds, each taken as one site's barrier, it's 27 kJ/mol (30%) off, and orders only 16 of 21 clear pairs rightly, so it doesn't predict selectivities. Its 22 activation energies are 30 kJ/mol (51%) too low on average. No molecule tested an oxidation, fluoride's attack on Si, or any bond of Si or Ge but Si–O, and nothing tested HfO₂, ZrO₂, a low-k film or any III–V compound but AlN. For Si–Si and Si–H bonds, ωB97M-V's barriers are 4 kJ/mol (5%) off on average against five etch rates of silicon, in baths with no oxidant. In our own tests, three new searches in place of the one, with an earlier and less thorough way of following them up, moved 102 barriers by 4 kJ/mol (6%) on average, 13 of them by over 10, and by at most 26. Converging and vibrating the structures again in a triple-zeta basis on every atom moved 21 smaller cases' barriers by 1.2 kJ/mol (1.4%) on average, and by at most 4. The forces leave out the grid's response. Adding it, on a finer grid, moved 34 structures' free energies by 0.3 kJ/mol on average (0.4% of a typical barrier), and by at most 3.", "separate_reactants": {"about": "The zero of every level is the cluster alone at 1 mol/L, and the etchant together with its waters at 1 mol/L, each in the continuum.", "cluster": {"centre": "Si2", "centre's_charge": 0.63, "centre's_neighbours": [{"atoms": "Si2–H6", "group": "H, which leaves", "length_ang": 1.486, "bond_order": 0.93, "charge": -0.14}, {"atoms": "Si2–O1", "group": "OH", "length_ang": 1.676, "bond_order": 0.74, "charge": -0.91, "hydrogen_bonds_accepted": 0, "angle_from_the_leaving_atom": 104}, {"atoms": "Si2–Si3", "group": "SiH₃", "length_ang": 2.353, "bond_order": 0.96, "charge": 0.35, "angle_from_the_leaving_atom": 110}, {"atoms": "Si2–Sn4", "group": "SnH₃", "length_ang": 2.593, "bond_order": 0.93, "charge": 0.49, "angle_from_the_leaving_atom": 109}], "highest_filled_eV": -8.923, "lowest_empty_eV": 0.758}, "etchant_with_its_waters": {"molecules": "HF + 3 H₂O", "highest_filled_eV": -11.694}}, "mechanism": "associative: the centre takes a new group, and the bond breaks afterwards", "lowest_path_found": [{"point": "the reactants' complex", "molecules": "Si₂SnH₈O + HF + 3 H₂O", "free_energy_at_25_C_kJ_per_mol": {"ωB97M-V": 19.0, "PBE0-D3(BJ)": 13.0, "r²SCAN-D4": 15.0, "LC-ωPBE-D3(BJ)": 16.8, "ωB97M-V in C-PCM": 23.7}, "energy_without_thermal_terms_by_ωB97M-V_kJ_per_mol": -34.5, "centre": "Si2", "centre's_charge": 0.62, "centre's_neighbours": [{"atoms": "Si2–H5", "group": "H, which leaves", "length_ang": 1.492, "bond_order": 0.91, "charge": -0.15}, {"atoms": "Si2–O1", "group": "OH", "length_ang": 1.67, "bond_order": 0.75, "charge": -0.9, "hydrogen_bonds_accepted": 1, "angle_from_the_leaving_atom": 110}, {"atoms": "Si2–Si3", "group": "SiH₃", "length_ang": 2.346, "bond_order": 0.98, "charge": 0.38, "angle_from_the_leaving_atom": 110}, {"atoms": "Si2–Sn4", "group": "SnH₃", "length_ang": 2.591, "bond_order": 0.94, "charge": 0.48, "angle_from_the_leaving_atom": 108}]}, {"point": "saddle 1", "what": "Between the two ends of its descents, Si2–F6 forms, H17 moves from F6 to O8 and H21 moves from O8 to O7.", "unstable_mode_per_cm": "190i", "that_mode_mostly_changes": ["Si2–F6", "F6–H17"], "free_energy_at_25_C_kJ_per_mol": {"ωB97M-V": 58.1, "PBE0-D3(BJ)": 58.2, "r²SCAN-D4": 52.3, "LC-ωPBE-D3(BJ)": 61.0, "ωB97M-V in C-PCM": 62.9}, "energy_without_thermal_terms_by_ωB97M-V_kJ_per_mol": 0.4, "centre": "Si2", "centre's_charge": 0.77, "centre's_neighbours": [{"atoms": "Si2–H5", "group": "H, which leaves", "length_ang": 1.481, "bond_order": 0.89, "charge": -0.16}, {"atoms": "Si2–O1", "group": "OH", "length_ang": 1.691, "bond_order": 0.7, "charge": -0.87, "hydrogen_bonds_accepted": 1, "angle_from_the_leaving_atom": 118}, {"atoms": "Si2–Si3", "group": "SiH₃", "length_ang": 2.342, "bond_order": 0.96, "charge": 0.34, "angle_from_the_leaving_atom": 117}, {"atoms": "Si2–Sn4", "group": "SnH₃", "length_ang": 2.663, "bond_order": 0.84, "charge": 0.33, "angle_from_the_leaving_atom": 98}, {"atoms": "Si2–F6", "group": "F", "length_ang": 2.121, "bond_order": 0.2, "charge": -0.63, "hydrogen_bonds_accepted": 1, "angle_from_the_leaving_atom": 82}], "other_changing_bonds": [{"atoms": "F6–H17", "length_ang": 1.318, "bond_order": 0.27}, {"atoms": "O7–H21", "length_ang": 1.473, "bond_order": 0.22}, {"atoms": "O8–H17", "length_ang": 1.079, "bond_order": 0.56}, {"atoms": "O8–H21", "length_ang": 1.049, "bond_order": 0.61}]}, {"point": "intermediate 1", "what": "an adduct", "molecules": "Si₂SnH₈OF⁻ + H₃O⁺ + 2 H₂O", "free_energy_at_25_C_kJ_per_mol": {"ωB97M-V": 40.6, "PBE0-D3(BJ)": 40.7, "r²SCAN-D4": 32.7, "LC-ωPBE-D3(BJ)": 51.0, "ωB97M-V in C-PCM": 50.1}, "energy_without_thermal_terms_by_ωB97M-V_kJ_per_mol": -18.3, "centre": "Si2", "centre's_charge": 0.98, "centre's_neighbours": [{"atoms": "Si2–H5", "group": "H, which leaves", "length_ang": 1.481, "bond_order": 0.87, "charge": -0.18}, {"atoms": "Si2–O1", "group": "OH", "length_ang": 1.701, "bond_order": 0.67, "charge": -0.87, "hydrogen_bonds_accepted": 1, "angle_from_the_leaving_atom": 117}, {"atoms": "Si2–Si3", "group": "SiH₃", "length_ang": 2.339, "bond_order": 0.95, "charge": 0.31, "angle_from_the_leaving_atom": 119}, {"atoms": "Si2–Sn4", "group": "SnH₃", "length_ang": 2.867, "bond_order": 0.61, "charge": 0.12, "angle_from_the_leaving_atom": 89}, {"atoms": "Si2–F6", "group": "F", "length_ang": 1.756, "bond_order": 0.41, "charge": -0.63, "hydrogen_bonds_accepted": 1, "angle_from_the_leaving_atom": 94}]}, {"point": "saddle 2", "what": "Between the two ends of its descents, Si2–H5 breaks and H21 moves from O8 to H5.", "unstable_mode_per_cm": "975i", "that_mode_mostly_changes": ["H5–H21", "O8–H21"], "free_energy_at_25_C_kJ_per_mol": {"ωB97M-V": 67.4, "PBE0-D3(BJ)": 60.5, "r²SCAN-D4": 49.8, "LC-ωPBE-D3(BJ)": 70.0, "ωB97M-V in C-PCM": 74.4}, "energy_without_thermal_terms_by_ωB97M-V_kJ_per_mol": 20.1, "centre": "Si2", "centre's_charge": 0.94, "centre's_neighbours": [{"atoms": "Si2–H5", "group": "H, which leaves", "length_ang": 1.808, "bond_order": 0.36, "charge": -0.29}, {"atoms": "Si2–O1", "group": "OH", "length_ang": 1.697, "bond_order": 0.69, "charge": -0.87, "hydrogen_bonds_accepted": 1, "angle_from_the_leaving_atom": 85}, {"atoms": "Si2–Si3", "group": "SiH₃", "length_ang": 2.342, "bond_order": 0.93, "charge": 0.35, "angle_from_the_leaving_atom": 78}, {"atoms": "Si2–Sn4", "group": "SnH₃", "length_ang": 2.586, "bond_order": 0.9, "charge": 0.44, "angle_from_the_leaving_atom": 86}, {"atoms": "Si2–F6", "group": "F", "length_ang": 1.711, "bond_order": 0.48, "charge": -0.64, "hydrogen_bonds_accepted": 0, "angle_from_the_leaving_atom": 177}], "other_changing_bonds": [{"atoms": "H5–H21", "length_ang": 1.037, "bond_order": 0.37}, {"atoms": "O8–H21", "length_ang": 1.198, "bond_order": 0.45}]}, {"point": "the products' complex", "molecules": "Si₂SnH₇OF + H₂ + 3 H₂O", "free_energy_at_25_C_kJ_per_mol": {"ωB97M-V": -72.0, "PBE0-D3(BJ)": -61.1, "r²SCAN-D4": -71.5, "LC-ωPBE-D3(BJ)": -65.2, "ωB97M-V in C-PCM": -71.5}, "energy_without_thermal_terms_by_ωB97M-V_kJ_per_mol": -102.2, "centre": "Si2", "centre's_charge": 1.05, "centre's_neighbours": [{"atoms": "Si2–H5", "group": "H₂, which leaves", "length_ang": 3.733, "bond_order": 0, "charge": 0.01}, {"atoms": "Si2–O1", "group": "OH", "length_ang": 1.642, "bond_order": 0.8, "charge": -0.9, "hydrogen_bonds_accepted": 1}, {"atoms": "Si2–Si3", "group": "SiH₃", "length_ang": 2.353, "bond_order": 0.95, "charge": 0.35}, {"atoms": "Si2–Sn4", "group": "SnH₃", "length_ang": 2.599, "bond_order": 0.91, "charge": 0.46}, {"atoms": "Si2–F6", "group": "F", "length_ang": 1.644, "bond_order": 0.59, "charge": -0.59, "hydrogen_bonds_accepted": 0}], "imaginary_modes_counted_as_real_per_cm": ["57i"]}], "barrier": {"at_25_C_kJ_per_mol": {"ωB97M-V": 67.4, "PBE0-D3(BJ)": 60.5, "r²SCAN-D4": 52.3, "LC-ωPBE-D3(BJ)": 70.0, "ωB97M-V in C-PCM": 74.4}, "range_over_the_methods_kJ_per_mol": 22.1, "that_range_as_percent_of_ωB97M-V's_barrier": 33, "by_ωB97M-V_it_runs": "from the separate reactants to saddle 2", "its_parts_by_ωB97M-V_kJ_per_mol": {"energy_in_a_vacuum": 22.7, "the_continuum": -2.6, "zero_point_energy": -3.8, "thermal_enthalpy": 0.3, "minus_T_times_entropy": 50.8}, "the_same_rise_by_the_structures'_B3LYP-D4_kJ_per_mol": 77.8}, "rates": [{"celsius": 25, "barrier_by_ωB97M-V_kJ_per_mol": 67.4, "log10_of_the_rate_per_second_with_1_mol_per_L_of_etchant": {"ωB97M-V": 1.0, "PBE0-D3(BJ)": 2.2, "r²SCAN-D4": 3.6, "LC-ωPBE-D3(BJ)": 0.5, "ωB97M-V in C-PCM": -0.2}, "log10_of_the_dilute_rate_constant_from_the_separate_reactants_by_ωB97M-V_L_per_mol_s": 1.0}, {"celsius": 80, "barrier_by_ωB97M-V_kJ_per_mol": 77.3, "log10_of_the_rate_per_second_with_1_mol_per_L_of_etchant": {"ωB97M-V": 1.4, "PBE0-D3(BJ)": 2.5, "r²SCAN-D4": 3.6, "LC-ωPBE-D3(BJ)": 1.1, "ωB97M-V in C-PCM": 0.4}}], "net_reaction": {"about": "That bond's reaction with the neutral reagent, between separate molecules in the continuum with no explicit water, each at 1 mol/L but for water, which is pure. Against eight measured equilibria, ωB97M-V's net reactions are 28 kJ/mol (109%) too favourable for the four in which HF replaces a borate's OH, and 6 (47%) off on average for the rest. Against the NBS tables (Wagman et al., J. Phys. Chem. Ref. Data 11, Suppl. 2, 1982), ωB97M-V in SMD hydrates a lone HF 14 kJ/mol (43%) too weakly, and a water 4 kJ/mol (16%) too strongly, which by itself makes the side with HF too high.", "smiles": "F + O[SiH]([SiH3])[SnH3] >> O[Si](F)([SiH3])[SnH3] + [H][H]", "free_energy_at_25_C_kJ_per_mol": {"ωB97M-V": -108.0, "PBE0-D3(BJ)": -96.8, "r²SCAN-D4": -112.2, "LC-ωPBE-D3(BJ)": -102.0, "CCSD(T)": -104.6, "ωB97M-V in C-PCM": -111.5}, "energy_without_thermal_terms_by_ωB97M-V_kJ_per_mol": -103.9}, "other_saddles_or_held_points": {"about": "These are the structures' own B3LYP-D4 energies, with no thermal terms, above the reactants' complex. None is on the paths above.", "list": [{"between": ["the reactants' complex", "an adduct"], "is_a_saddle": true, "energy_kJ_per_mol": 63.1, "changing_bonds_ang": ["O–H 1.58", "Si–F 1.95", "F–H 1.50", "O–H 1.18", "O–H 1.24"]}, {"between": ["the products' complex", "an adduct"], "is_a_saddle": true, "energy_kJ_per_mol": 79.4, "changing_bonds_ang": ["Si–H 1.74", "H–H 1.06", "O–H 1.54", "O–H 1.17", "O–H 1.03"]}]}, "starts_in_the_search": 9081, "series": ["Si(SiH₃)(OH)R–H, in which what changes is the group R on the centre", "Si(SiH₃)(SnH₃)(OH)–H with each etchant"], "structures_ang": {"the separate cluster": ["O 0.181 2.205 0.418", "Si -0.113 0.792 -0.434", "Si -2.020 -0.322 0.376", "Sn 1.940 -0.792 -0.400", "H 0.368 2.132 1.366", "H -0.350 1.253 -1.826", "H -2.270 -1.538 -0.446", "H -1.803 -0.744 1.786", "H -3.230 0.543 0.328", "H 3.353 -0.014 -0.996", "H 2.283 -1.332 1.196", "H 1.662 -2.184 -1.368"], "the reactants' complex": ["O -0.604 1.514 0.023", "Si 0.815 1.365 -0.846", "Si 2.593 1.784 0.627", "Sn 1.026 -0.997 -1.890", "H 0.840 2.362 -1.954", "F -2.692 -2.103 -0.015", "O -0.712 0.291 2.480", "O -0.778 -2.153 1.430", "O -2.763 0.413 -1.071", "H -2.652 0.341 -2.031", "H 2.489 3.132 1.250", "H 2.613 0.765 1.709", "H 3.873 1.704 -0.127", "H 2.363 -1.092 -2.967", "H -0.382 -1.454 -2.761", "H 1.281 -2.194 -0.677", "H -1.863 -2.132 0.605", "H 0.098 0.501 2.969", "H -0.659 0.822 1.649", "H -0.702 -1.253 1.865", "H 0.018 -2.243 0.877", "H -1.431 1.138 -0.398", "H -2.771 -0.515 -0.747"], "saddle 1": ["O 1.101 -1.315 0.509", "Si 1.533 0.096 -0.317", "Si -0.054 1.714 -0.904", "Sn 1.598 -1.159 -2.664", "H 2.951 0.521 -0.257", "F 1.509 0.923 1.637", "O -2.436 0.050 1.587", "O -0.513 0.990 2.920", "O -1.539 -2.006 0.094", "H 1.115 -1.211 1.475", "H -1.296 1.043 -1.374", "H -0.432 2.694 0.149", "H 0.505 2.469 -2.062", "H 0.083 -1.818 -3.206", "H 2.122 -0.221 -4.029", "H 2.654 -2.540 -2.712", "H 0.396 0.983 2.340", "H -2.144 -0.697 0.992", "H -2.829 0.715 1.000", "H -0.723 1.912 3.151", "H -1.307 0.617 2.345", "H -0.569 -1.854 0.179", "H -1.723 -1.908 -0.853"], "intermediate 1": ["O 1.177 -1.217 0.608", "Si 1.637 0.285 -0.044", "Si 0.077 1.818 -0.873", "Sn 1.372 -1.086 -2.548", "H 3.073 0.485 -0.345", "F 1.751 0.988 1.561", "O -2.420 -0.113 1.439", "O -0.629 0.937 2.902", "O -1.363 -1.921 0.105", "H 1.230 -1.252 1.578", "H -1.184 1.120 -1.241", "H -0.292 2.944 0.036", "H 0.648 2.406 -2.117", "H -0.210 -1.742 -2.983", "H 1.793 -0.380 -4.108", "H 2.301 -2.579 -2.685", "H 0.253 1.011 2.473", "H -1.985 -0.881 0.829", "H -2.795 0.566 0.850", "H -0.868 1.842 3.161", "H -1.675 0.338 2.010", "H -0.391 -1.753 0.242", "H -1.502 -1.814 -0.852"], "saddle 2": ["O -0.877 1.102 1.736", "Si -1.460 -0.172 0.779", "Si -3.282 0.212 -0.641", "Sn 0.221 -2.073 0.283", "H -0.676 0.707 -0.594", "F -2.265 -0.945 2.075", "O 1.823 1.628 1.692", "O 1.378 1.530 -0.900", "O 2.648 -0.359 -2.262", "H -1.192 1.060 2.654", "H -2.950 -0.353 -1.978", "H -4.577 -0.383 -0.201", "H -3.495 1.677 -0.809", "H 1.767 -1.745 0.973", "H -0.247 -3.627 0.871", "H 0.501 -2.264 -1.411", "H 0.865 1.429 1.831", "H 2.293 0.848 2.023", "H 2.115 -1.164 -2.138", "H 1.715 1.572 0.049", "H 0.275 1.089 -0.748", "H 1.899 0.816 -1.381", "H 3.521 -0.585 -1.901"], "the products' complex": ["O -1.292 -0.128 -0.234", "Si -0.730 0.815 -1.455", "Si -0.557 3.020 -0.651", "Sn 1.394 -0.197 -2.559", "H 2.189 0.276 0.807", "F -1.888 0.839 -2.622", "O 0.106 -2.204 2.649", "O -1.090 0.282 2.510", "O -0.513 -2.617 0.025", "H -1.026 -1.101 -0.189", "H -1.848 3.471 -0.068", "H -0.177 3.931 -1.761", "H 0.495 3.069 0.397", "H 1.706 -1.779 -1.968", "H 2.771 0.772 -2.229", "H 1.210 -0.292 -4.264", "H -0.462 1.002 2.676", "H -0.381 -2.756 3.280", "H -0.313 -1.310 2.708", "H -1.195 0.258 1.532", "H 1.526 -0.080 0.913", "H -0.239 -2.575 0.978", "H 0.315 -2.696 -0.477"]}, "run_times": ["search by a learned potential (OrbMol-v2) plus a model of solvation, 4 runs (11 to 23 atoms): 74 to 1,090 s each on 16 vCPUs (AMD EPYC, Intel Xeon).", "convergence of saddles, with the descents to their ends, by B3LYP-D4 in C-PCM water, in PySCF, 4 runs (23 atoms): 595 to 765 s each on 8 vCPUs (AMD EPYC).", "relaxation of the lowest candidates by B3LYP-D4 in C-PCM water, in PySCF, 4 runs (23 atoms): 50 to 868 s each on 8 vCPUs (AMD EPYC, Intel Xeon).", "vibrations by B3LYP-D4 in C-PCM water, in PySCF, 5 runs (23 atoms): 504 to 844 s each on 16 vCPUs (AMD EPYC, Intel Xeon).", "relaxation of the lowest candidates by B3LYP-D4 in C-PCM water, in PySCF, 5 runs (2 to 12 atoms): 12 to 172 s each on 4 vCPUs (AMD EPYC).", "vibrations by B3LYP-D4 in C-PCM water, in PySCF, 5 runs (2 to 12 atoms): 4 to 258 s each on 4 vCPUs (AMD EPYC, Intel Xeon).", "search by a learned potential (OrbMol-v2) plus a model of solvation, 2 runs (2 atoms): 11 to 13 s each on 4 vCPUs (AMD EPYC).", "def2-TZVPD single points in PySCF, in four functionals in SMD water, and in ωB97M-V also in C-PCM and a vacuum, 10 runs (2 to 23 atoms): 5 to 626 s each on 4 vCPUs (AMD EPYC)."]}